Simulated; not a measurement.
{"formula": "MgSnSb2", "space_group": "I-42d", "property": "quasiparticle band gap", "method": {"name": "G₀W₀ from r²SCAN, without phonons or spin–orbit coupling, but for the values that name the coupling", "program": "dft", "known_error": "In our tests on 16 semiconductors with heavy atoms, none an oxide, G₀W₀ from r²SCAN missed the measured band gap by 0.2 eV on average without spin–orbit coupling, and by 0.13 with it."}, "notes": ["For the gap with spin–orbit coupling, each band edge is moved as the coupling moves it in r²SCAN.", "The DFT code gives the quasiparticle levels, and our own scripts extrapolate them in plane waves and k-points and interpolate them onto a denser mesh of k-points."], "structure": {"cell": {"a": 6.538, "c": 12.842}, "sites": [["Mg", "4a", 0, 0, 0], ["Sn", "4b", 0, 0, 0.5], ["Sb", "8d", 0.249, 0.25, 0.125]], "relaxed_in": "r²SCAN+rVV10", "starting_structure": "a calculated one, made by putting other elements into a structure from the Materials Project or the Crystallography Open Database and relaxing it with the learned potential PET-OMat"}, "values": {"band_gap_eV": 1.13, "gap_type": "direct", "valence_top_at": "Γ", "conduction_bottom_at": "Γ", "least_direct_gap_eV": 1.13, "numerical_error_eV": 0.06, "quasiparticle_weight_at_valence_top": 0.75, "quasiparticle_weight_at_conduction_bottom": 0.77, "gap_between_the_same_states_in_r²SCAN_eV": 0.82, "gap_between_the_same_states_with_bare_exchange_eV": 5.1, "band_gap_with_spin_orbit_eV": 0.95, "least_direct_gap_with_spin_orbit_eV": 0.95}, "ground_state": {"method": "r²SCAN+rVV10", "program": "dft", "energy_above_hull_meV_per_atom": 22, "band_gap_eV": 0.8, "band_gap_with_spin_orbit_eV": 0.62, "magnetic_order": "none"}, "notes_on_the_results": {"notes": ["G₀W₀ starts from r²SCAN without rVV10, whose gap on this structure is 0.82 eV.", "On 64 k-points, with the screening and the empty bands cut off at 100 eV, G₀W₀'s gap is an unconverged 1.17 eV. Extrapolating the mesh, from 27 and 64 points, changes that by +0.03 eV. Extrapolating the basis, by runs with harder PAW files and cutoffs of up to 260 eV on a coarser mesh, and by a remainder that is fitted to higher cutoffs in small cells, changes it by −0.07 eV. The numerical error is about ±0.06 eV, mostly from the basis."]}, "run_times": {"this_property": ["G₀W₀@r²SCAN quasiparticle energies with their ground state, 4 runs (8 atoms): from 12 s (4 k-points, 677 bands, 100 eV screening cutoff) to 47 s (3×3×3 k-mesh, 677 bands, 100 eV screening cutoff) on 4 vCPUs (AMD EPYC), summing to 2.0 min.", "G₀W₀@r²SCAN quasiparticle energies with their ground state, 2 runs (8 atoms): 36 s (4×4×4 k-mesh, 677 bands, 100 eV screening cutoff) and 36 s (4 k-points, 2,687 bands, 260 eV screening cutoff) on 16 vCPUs (AMD EPYC).", "r²SCAN+rVV10 single point with band energies (8 atoms, 75 k-points, bands at 11 k-points): 8 s on 4 vCPUs (Intel Xeon 6975P-C).", "r²SCAN single point, 2 runs (8 atoms): 6 s (32 k-points) and 10 s (147 k-points) on 4 vCPUs.", "r²SCAN single point with band energies, 2 runs (8 atoms, 75 k-points): 9 s (bands at 3 k-points) and 23 s (bands at 61 k-points) on 4 vCPUs (Intel Xeon 6975P-C).", "r²SCAN+SOC single point with band energies (8 atoms, 75 k-points, with a search for the band edges over many further k-points): 34 s on 4 vCPUs (Intel Xeon 6975P-C).", "Together these used 33 vCPU-minutes."]}}